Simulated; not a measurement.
{"formula": "KNaGeO3", "space_group": "Pna2_1", "property": "Raman spectrum", "method": {"name": "harmonic modes at Γ, from force constants, Born charges and Raman tensors by perturbation theory in r²SCAN, with Placzek's formula for a powder's areas at 532 nm and 300 K, off resonance", "program": "The DFT code, with our own scripts for the modes, their symmetries and their areas", "known_error": "In our tests on 40 insulators, half of 110 measured Raman lines were met within 1.4%, and nine in ten within 7%; the line of largest area was the one that is measured strongest in 8 of 10 crystals (whose spectra we took from memory), and no efficiency was set against a measured one."}, "notes": ["Strongest means of largest area. Widths aren't calculated, and a narrow line may stand taller.", "Only a few kinds of bond are examined in naming a mode's motion, so it may also stretch others.", "Stability away from Γ wasn't calculated.", "The remaining notes are on the crystal's structure and ground state.", "The gap in r²SCAN is typically 20 to 30% too narrow, by our tests."], "caution": "Some of these results are doubtful; see the notes after them.", "structure": {"cell": {"a": 6.89, "b": 10.643, "c": 4.765}, "sites": [["K", "4a", 0.1153, 0.2351, 0], ["Na", "4a", 0.1221, 0.9175, 0.0165], ["Ge", "4a", 0.1296, 0.5501, 0.9772], ["O", "4a", 0.0839, 0.531, 0.6031], ["O", "4a", 0.1341, 0.7078, 0.0444], ["O", "4a", 0.1633, 0.9614, 0.5352]], "relaxed_in": "r²SCAN", "starting_structure": "a calculated one from the Materials Project"}, "values": {"lines_allowed_by_symmetry": 69, "strongest_line_cm-1": 464, "strongest_line_percent_of_area": 22, "strongest_line_efficiency_1e-9_per_cm_per_sr": 42, "total_efficiency_1e-9_per_cm_per_sr": 190, "lines": [{"frequency_cm-1": 55, "symmetry": "B2", "area_percent_of_strongest": "<1", "kinetic_energy_and_motion": "Ge 40%, O 31%, Na 25%"}, {"frequency_cm-1": 66, "symmetry": "A1", "area_percent_of_strongest": 15, "kinetic_energy_and_motion": "K 43%, O 41%"}, {"frequency_cm-1": 71, "symmetry": "A2", "area_percent_of_strongest": "<1", "kinetic_energy_and_motion": "Ge 46%, O 27%, K 21%"}, {"frequency_cm-1": 76, "symmetry": "B1", "area_percent_of_strongest": "<1", "kinetic_energy_and_motion": "O 68%, Na 16%"}, {"frequency_cm-1": 86, "symmetry": "B2", "area_percent_of_strongest": "<1", "kinetic_energy_and_motion": "K 83%"}, {"frequency_cm-1": 91, "symmetry": "A2", "area_percent_of_strongest": "<1", "kinetic_energy_and_motion": "K 69%"}, {"frequency_cm-1": 93, "symmetry": "B1", "area_percent_of_strongest": "<1", "kinetic_energy_and_motion": "K 86%"}, {"frequency_cm-1": 96, "symmetry": "A1", "area_percent_of_strongest": 7, "kinetic_energy_and_motion": "K 56%, O 23%"}, {"frequency_cm-1": 101, "symmetry": "B1", "area_percent_of_strongest": "<1", "kinetic_energy_and_motion": "K 73%, Ge 15%"}, {"frequency_cm-1": 111, "symmetry": "B1", "area_percent_of_strongest": "<1", "kinetic_energy_and_motion": "K 68%, Ge 18%"}, {"frequency_cm-1": 116, "symmetry": "A1", "area_percent_of_strongest": 6, "kinetic_energy_and_motion": "K 76%"}, {"frequency_cm-1": 119, "symmetry": "A1", "area_percent_of_strongest": 4, "kinetic_energy_and_motion": "K 79%"}, {"frequency_cm-1": 124, "symmetry": "A2", "area_percent_of_strongest": 2, "kinetic_energy_and_motion": "O 47%, K 28%, Na 19%"}, {"frequency_cm-1": 132, "symmetry": "A2", "area_percent_of_strongest": "<1", "kinetic_energy_and_motion": "O 36%, K 26%, Ge 21%"}, {"frequency_cm-1": 135, "symmetry": "B2", "area_percent_of_strongest": 4, "kinetic_energy_and_motion": "K 42%, O 33%"}, {"frequency_cm-1": 153, "symmetry": "B1", "area_percent_of_strongest": "<1", "kinetic_energy_and_motion": "Ge 34%, K 34%, O 32%"}, {"frequency_cm-1": 155, "symmetry": "B2", "area_percent_of_strongest": "<1", "kinetic_energy_and_motion": "K 76%"}, {"frequency_cm-1": 156, "symmetry": "B2", "area_percent_of_strongest": 3, "kinetic_energy_and_motion": "K 51%, O 35%"}, {"frequency_cm-1": 160, "symmetry": "A2", "area_percent_of_strongest": "<1", "kinetic_energy_and_motion": "K 75%, O 15%"}, {"frequency_cm-1": 161, "symmetry": "A1", "area_percent_of_strongest": 3, "kinetic_energy_and_motion": "Na 44%, O 31%, Ge 21%"}, {"frequency_cm-1": 162, "symmetry": "A2", "area_percent_of_strongest": "<1", "kinetic_energy_and_motion": "K 52%, O 17%, Ge 16%"}, {"frequency_cm-1": 168, "symmetry": "A1", "area_percent_of_strongest": "<1", "kinetic_energy_and_motion": "O 61%"}, {"frequency_cm-1": 181, "symmetry": "A2", "area_percent_of_strongest": "<1", "kinetic_energy_and_motion": "O 32%, Ge 31%, Na 23%"}, {"frequency_cm-1": 183, "symmetry": "B2", "area_percent_of_strongest": 6, "kinetic_energy_and_motion": "Na 44%, O 26%, Ge 17%"}, {"frequency_cm-1": 191, "symmetry": "B1", "area_percent_of_strongest": 2, "kinetic_energy_and_motion": "O 56%, Na 30%"}, {"frequency_cm-1": 197, "symmetry": "A2", "area_percent_of_strongest": "<1", "kinetic_energy_and_motion": "Na 75%"}, {"frequency_cm-1": 197, "symmetry": "B1", "area_percent_of_strongest": "<1", "kinetic_energy_and_motion": "Na 73%, O 16%"}, {"frequency_cm-1": 198, "symmetry": "A1", "area_percent_of_strongest": "<1", "kinetic_energy_and_motion": "Na 78%"}, {"frequency_cm-1": 212, "symmetry": "B1", "area_percent_of_strongest": "<1", "kinetic_energy_and_motion": "Na 50%, O 33%, Ge 16%"}, {"frequency_cm-1": 213, "symmetry": "B2", "area_percent_of_strongest": 14, "kinetic_energy_and_motion": "Na 46%, O 43%"}, {"frequency_cm-1": 213, "symmetry": "A1", "area_percent_of_strongest": 7, "kinetic_energy_and_motion": "O 53%, Na 39%"}, {"frequency_cm-1": 224, "symmetry": "A2", "area_percent_of_strongest": 2, "kinetic_energy_and_motion": "O 41%, Na 38%, Ge 19%"}, {"frequency_cm-1": 233, "symmetry": "B2", "area_percent_of_strongest": "<1", "kinetic_energy_and_motion": "Na 55%, O 35%"}, {"frequency_cm-1": 234, "symmetry": "B1", "area_percent_of_strongest": "<1", "kinetic_energy_and_motion": "Na 71%, O 24%"}, {"frequency_cm-1": 241, "symmetry": "A1", "area_percent_of_strongest": 4, "kinetic_energy_and_motion": "Na 48%, O 35%, Ge 16%"}, {"frequency_cm-1": 245, "symmetry": "B2", "area_percent_of_strongest": "<1", "kinetic_energy_and_motion": "Na 71%, O 15%"}, {"frequency_cm-1": 252, "symmetry": "A2", "area_percent_of_strongest": 1, "kinetic_energy_and_motion": "Na 80%"}, {"frequency_cm-1": 262, "symmetry": "B1", "area_percent_of_strongest": 2, "kinetic_energy_and_motion": "O 60%, Ge 22%, Na 18%"}, {"frequency_cm-1": 269, "symmetry": "B2", "area_percent_of_strongest": 4, "kinetic_energy_and_motion": "O 68%, Ge 18%"}, {"frequency_cm-1": 271, "symmetry": "A1", "area_percent_of_strongest": 2, "kinetic_energy_and_motion": "O 41%, Na 31%, Ge 27%"}, {"frequency_cm-1": 274, "symmetry": "A2", "area_percent_of_strongest": 10, "kinetic_energy_and_motion": "O 66%, Ge 24%"}, {"frequency_cm-1": 288, "symmetry": "A1", "area_percent_of_strongest": 2, "kinetic_energy_and_motion": "O 63%, Ge 23%"}, {"frequency_cm-1": 289, "symmetry": "A2", "area_percent_of_strongest": "<1", "kinetic_energy_and_motion": "O 76%, Ge 21%"}, {"frequency_cm-1": 309, "symmetry": "B1", "area_percent_of_strongest": "<1", "kinetic_energy_and_motion": "O 74%"}, {"frequency_cm-1": 318, "symmetry": "B2", "area_percent_of_strongest": "<1", "kinetic_energy_and_motion": "O 85%"}, {"frequency_cm-1": 320, "symmetry": "A2", "area_percent_of_strongest": 3, "kinetic_energy_and_motion": "O 92%"}, {"frequency_cm-1": 320, "symmetry": "A1", "area_percent_of_strongest": 1, "kinetic_energy_and_motion": "O 89%"}, {"frequency_cm-1": 343, "symmetry": "A1", "area_percent_of_strongest": 9, "kinetic_energy_and_motion": "O 73%, Ge 24%"}, {"frequency_cm-1": 344, "symmetry": "B2", "area_percent_of_strongest": 2, "kinetic_energy_and_motion": "O 57%, Ge 40%"}, {"frequency_cm-1": 346, "symmetry": "B1", "area_percent_of_strongest": 7, "kinetic_energy_and_motion": "O 60%, Ge 39%"}, {"frequency_cm-1": 362, "symmetry": "A2", "area_percent_of_strongest": 9, "kinetic_energy_and_motion": "O 76%, Ge 20%"}, {"frequency_cm-1": 393, "symmetry": "B2", "area_percent_of_strongest": 3, "kinetic_energy_and_motion": "O 80%, Ge 18%"}, {"frequency_cm-1": 421, "symmetry": "B1", "area_percent_of_strongest": "<1", "kinetic_energy_and_motion": "O 84%"}, {"frequency_cm-1": 463, "symmetry": "A2", "area_percent_of_strongest": 4, "kinetic_energy_and_motion": "O 77%, Ge 23%; stretches Ge–O"}, {"frequency_cm-1": 464, "symmetry": "A1", "area_percent_of_strongest": 100, "kinetic_energy_and_motion": "O 77%, Ge 22%; stretches Ge–O"}, {"frequency_cm-1": 556, "symmetry": "B2", "area_percent_of_strongest": "<1", "kinetic_energy_and_motion": "O 81%, Ge 19%; stretches Ge–O"}, {"frequency_cm-1": 558, "symmetry": "B1", "area_percent_of_strongest": 2, "kinetic_energy_and_motion": "O 80%, Ge 19%; stretches Ge–O"}, {"frequency_cm-1": 691, "symmetry": "A1", "area_percent_of_strongest": 7, "kinetic_energy_and_motion": "O 94%; stretches Ge–O"}, {"frequency_cm-1": 691, "symmetry": "A2", "area_percent_of_strongest": 2, "kinetic_energy_and_motion": "O 94%; stretches Ge–O"}, {"frequency_cm-1": 721, "symmetry": "B1", "area_percent_of_strongest": 1, "kinetic_energy_and_motion": "O 85%; stretches Ge–O"}, {"frequency_cm-1": 727, "symmetry": "B2", "area_percent_of_strongest": "<1", "kinetic_energy_and_motion": "O 84%, Ge 16%; stretches Ge–O"}, {"frequency_cm-1": 772, "symmetry": "A1", "area_percent_of_strongest": 83, "kinetic_energy_and_motion": "O 84%, Ge 16%; stretches Ge–O"}, {"frequency_cm-1": 778, "symmetry": "A2", "area_percent_of_strongest": 17, "kinetic_energy_and_motion": "O 86%; stretches Ge–O"}, {"frequency_cm-1": 783, "symmetry": "B2", "area_percent_of_strongest": 1, "kinetic_energy_and_motion": "O 91%; stretches Ge–O"}, {"frequency_cm-1": 794, "symmetry": "B1", "area_percent_of_strongest": "<1", "kinetic_energy_and_motion": "O 98%; stretches Ge–O"}, {"frequency_cm-1": 814, "symmetry": "B2", "area_percent_of_strongest": 7, "kinetic_energy_and_motion": "O 88%; stretches Ge–O"}, {"frequency_cm-1": 827, "symmetry": "A1", "area_percent_of_strongest": 83, "kinetic_energy_and_motion": "O 85%, Ge 15%; stretches Ge–O"}, {"frequency_cm-1": 847, "symmetry": "B1", "area_percent_of_strongest": "<1", "kinetic_energy_and_motion": "O 79%, Ge 21%; stretches Ge–O"}, {"frequency_cm-1": 850, "symmetry": "A2", "area_percent_of_strongest": 1, "kinetic_energy_and_motion": "O 83%, Ge 16%; stretches Ge–O"}], "optical_modes_by_where_symmetry_allows_them": {"Raman": "18A2", "Raman and infrared": "17A1 + 17B1 + 17B2"}, "mean_electronic_permittivity": 2.69}, "ground_state": {"method": "r²SCAN", "program": "dft", "energy_above_hull_meV_per_atom": 0, "magnetic_order": "none"}, "notes_on_the_results": {"notes": ["The line at 772 cm⁻¹ is 83% as strong as the strongest, so a small error could make them change places.", "In the vibration at 464 cm⁻¹, with the largest move of an atom taken as 0.1 Å, the first-order changes of length include 0.00 to +0.08 Å for Ge–O (1.71 to 1.82 Å long, and changing most at 1.82), −0.05 to 0.00 Å for Na–O (2.24 to 2.53 Å long, and changing most at 2.39) and −0.07 to 0.00 Å for K–O (2.79 to 3.17 Å long, and changing most at 3.04).", "For the three strongest lines, the sites with at least 15% of the kinetic energy are: O1 (76%) and Ge (22%) in the A1 line at 464 cm⁻¹; O3 (83%) and Ge (16%) in the A1 line at 772 cm⁻¹; O2 (84%) and Ge (15%) in the A1 line at 827 cm⁻¹. An element's sites are numbered in the structure's order.", "Polar modes are given at their transverse frequencies, with only the Raman area that is scattered within about 15 cm⁻¹ of those. Their longitudinal and oblique waves scatter at other frequencies, up to 868 cm⁻¹, and are left out of the lines, the total and the shares."]}, "run_times": {"this_property": ["r²SCAN DFPT Γ-point phonons, permittivity and Born charges with their ground state (24 atoms, 36 k-points, further k-points of its own for the field's response): 79 s on 16 vCPUs (AMD EPYC).", "r²SCAN DFPT Raman tensors and χ⁽²⁾ with their ground state (24 atoms, 24 k-points, 60-point k-mesh for the density and further k-points of its own for the field's response): 4.0 min on 16 vCPUs (Intel Xeon).", "Together these used 85 vCPU-minutes."]}}